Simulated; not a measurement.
{"material": "amorphous Hf₄₃La₃₈Ta₁₉ oxide", "family": "amorphous high-κ oxides", "design": {"base": "Hf", "second": "Ta", "second_percent": 19, "third": "La", "third_percent": 38, "fourth": null, "fourth_percent": 0, "nitrogen": 0}, "nominal_atomic_percent": {"Hf": 14.8, "La": 13.08, "O": 65.58, "Ta": 6.54}, "method": "One cell of this glass, which learned potentials quenched from the melt and DFT then relaxed. One cell's values scatter about the glass's. Springs kept the hot anions from pairing. So fast a quench leaves more disorder than a real glass has, and the composition may really crystallise or unmix. VASP then calculated the cells in r²SCAN+rVV10 at one k-point, without spin. A cell counts as relaxed if no force is over 0.15 eV/Å. A learned potential proposes how the ions follow a strain or a field, and directions in which it slides are pinned. That can leave one cell's modulus a fifth too high. The moduli are Voigt's averages, an upper bound. Neighbours are counted within 1.32 times the cation's usual distance to its three nearest anions, and their means are over the cations. The mean bond length averages each kind of bond's median. The formation energy is from the elements' crystals and molecules, whose runs had their own cutoff and k-meshes, with no correction. The electrons' responses are plain r²SCAN's. The spectrum is of independent electrons on a finer mesh, with the empty bands raised by HSE06's shift. Tauc's line is fitted where α is 30,000 to 200,000 per cm, and no gap is given where it ends well below the cells' lowest transitions. The index is at 633 nm, from ε∞ in a finite field, with that spectrum's dispersion.", "check_against_measurements": {"summary": "Against measurements on dense films and bulk glasses of oxides and oxynitrides, this method's mean error, and its root-mean-square error in a change, were: density 1% low and 5% (45 cases); Young's modulus 18% low and 21% (29 cases); index 1% high and 3% (34 cases); dielectric constant κ 3% low and 37% (76 cases); Tauc gap 13% low and 23% (31 cases, and 1 with no value). Over amorphous materials of all sorts, they were 1% high and 2% for 50 bond lengths, and 1% high and 13% for 53 coordination numbers. No formation energy or thermal conductivity was compared.", "properties": {"density": {"bar": "met", "least_change_taken_as_resolved": "12%"}, "Young's modulus": {"bar": "missed, with an error in a change of 21% (23% among films), against a bar of 11% and 64% for predicting no change", "least_change_taken_as_resolved": "26%"}, "refractive index": {"bar": "missed, with an error in a change of 4.1% among films, against a bar of 3.5% and 19% for predicting no change", "least_change_taken_as_resolved": "7%"}, "dielectric constant κ": {"bar": "missed, with an error in a change of 37% (45% among films), against a bar of 15% and 90% for predicting no change", "least_change_taken_as_resolved": "57%"}, "Tauc gap": {"bar": "missed, with an error in a change of 23%, against a bar of 9% and 39% for predicting no change", "least_change_taken_as_resolved": "26%"}, "mean bond length": {"bar": "missed, with an error in a change of 2.7% among films, against a bar of 2% and 22% for predicting no change", "least_change_taken_as_resolved": "4%"}, "mean coordination number": {"bar": "missed, with an error in a change of 13% (15% among films), against a bar of 10% and 69% for predicting no change", "least_change_taken_as_resolved": "17%"}}}, "known_limit": "In the comparison with measurements, five of nine films with much La or Zr had a calculated κ of 1.6 to 1.8 times the measured one, though two of LaLuO₃ had a third too little. So a rise in κ that comes from adding either may not be real.", "atoms_in_the_cell": {"Hf": 15, "La": 14, "O": 66, "Ta": 6}, "density_g_per_cm3": 7.588, "youngs_modulus_gpa": 95.801, "mean_coordination": 6.429, "mean_bond_length_angstrom": 2.259, "formation_energy_ev_per_atom": -3.646, "bulk_modulus_gpa": 83.185, "shear_modulus_gpa": 36.62, "failures": [], "structure_from_the_learned_potential": {"cubic_cell_side_angstrom": 11.473, "positions_angstrom": {"Hf": [[7.454, 4.674, 10.72], [3.951, 8.569, 7.575], [4.967, 6.614, 10.678], [7.519, 8.635, 9.404], [10.306, 10.077, 10.929], [1.363, 2.766, 8.32], [2.51, 5.968, 1.046], [9.695, 2.524, 2.855], [6.822, 0.941, 3.627], [4.092, 0.766, 0.962], [9.993, 1.009, 5.715], [5.975, 5.929, 7.528], [5.476, 3.997, 1.998], [0.432, 1.389, 11.261], [5.404, 11.101, 9.004]], "La": [[8.268, 6.424, 2.319], [6.844, 9.446, 5.448], [1.745, 6.123, 9.027], [0.325, 7.738, 3.966], [6.09, 9.467, 1.576], [1.868, 9.473, 0.969], [9.584, 6.391, 7.366], [4.289, 3.056, 9.914], [1.203, 1.025, 3.313], [7.357, 4.082, 5.123], [4.583, 6.852, 3.966], [4.169, 1.814, 6.058], [7.698, 1.029, 11.374], [1.567, 10.666, 8.351]], "O": [[5.936, 9.393, 7.892], [10.597, 10.017, 8.782], [0.796, 5.762, 11.423], [3.717, 10.057, 9.136], [5.981, 0.227, 5.256], [8.518, 10.191, 0.887], [3.973, 10.236, 1.082], [7.58, 10.49, 3.394], [7.464, 6.588, 8.944], [2.243, 1.29, 7.395], [7.264, 10.69, 9.801], [5.562, 4.23, 6.608], [2.017, 2.051, 10.138], [2.871, 4.018, 8.38], [6.627, 7.882, 3.176], [0.807, 10.978, 10.608], [4.162, 2.784, 1.001], [6.875, 3.273, 0.562], [1.891, 7.346, 2.34], [11.151, 5.57, 4.926], [11.222, 2.268, 1.551], [0.195, 8.448, 11.04], [10.373, 0.295, 3.724], [5.852, 0.457, 1.884], [3.462, 10.276, 6.461], [11.373, 11.087, 6.383], [7.518, 6.166, 6.215], [9.168, 8.349, 10.531], [6.12, 8.297, 10.832], [5.82, 4.825, 9.521], [8.423, 1.923, 4.637], [8.448, 1.183, 2.111], [3.452, 5.172, 10.848], [10.987, 2.607, 4.465], [6.203, 5.72, 0.616], [9.97, 0.639, 10.877], [9.673, 8.836, 3.48], [8.283, 3.019, 9.78], [8.88, 10.696, 5.838], [5.06, 7.36, 6.259], [11.151, 2.393, 6.911], [11.005, 10.383, 1.437], [10.88, 8.214, 6.294], [2.014, 0.739, 1.184], [1.537, 10.06, 3.446], [5.789, 2.701, 3.58], [2.566, 8.154, 5.031], [11.122, 2.665, 9.564], [10.809, 6.32, 9.326], [5.063, 0.765, 10.711], [8.979, 5.694, 11.464], [8.878, 4.269, 3.018], [5.147, 1.313, 8.072], [2.055, 8.207, 8.054], [8.979, 1.181, 7.576], [3.169, 0.481, 4.322], [9.054, 4.057, 7.243], [6.298, 5.272, 3.408], [3.806, 5.163, 2.352], [10.478, 7.014, 1.67], [2.04, 3.526, 5.166], [3.511, 7.53, 0.274], [4.67, 9.38, 3.814], [4.433, 6.909, 8.735], [8.517, 8.677, 7.526], [0.554, 4.665, 7.429]], "Ta": [[10.076, 9.72, 6.999], [9.431, 10.434, 2.609], [9.558, 2.702, 8.405], [0.356, 3.99, 5.64], [10.632, 6.824, 11.241], [3.098, 9.953, 4.6]]}}, "structure_relaxed_by_dft": {"cubic_cell_side_angstrom": 11.397, "positions_angstrom": {"Hf": [[7.373, 4.714, 10.617], [3.818, 8.486, 7.361], [4.846, 6.582, 10.576], [7.449, 8.554, 9.318], [10.231, 10.007, 10.844], [1.373, 2.781, 8.256], [2.44, 5.881, 1.077], [9.634, 2.495, 2.837], [6.766, 0.917, 3.623], [4.061, 0.72, 0.944], [9.93, 1.008, 5.698], [5.918, 5.88, 7.472], [5.422, 3.957, 1.977], [0.431, 1.391, 11.188], [5.367, 10.986, 8.876]], "La": [[8.209, 6.39, 2.341], [6.838, 9.289, 5.399], [1.73, 6.123, 9.026], [0.323, 7.725, 3.973], [6.07, 9.388, 1.552], [1.841, 9.387, 0.988], [9.56, 6.331, 7.316], [4.293, 2.998, 9.853], [1.212, 1.072, 3.298], [7.319, 4.066, 5.074], [4.48, 6.812, 3.907], [4.188, 1.874, 6.007], [7.611, 1.024, 11.273], [1.592, 10.663, 8.339]], "O": [[5.889, 9.25, 7.798], [10.538, 9.968, 8.739], [0.741, 5.659, 0.011], [3.682, 9.956, 9.031], [5.943, 0.209, 5.25], [8.449, 10.113, 0.866], [3.951, 10.116, 1.026], [7.52, 10.405, 3.373], [7.447, 6.477, 8.919], [2.225, 1.344, 7.261], [7.229, 10.59, 9.701], [5.505, 4.188, 6.549], [2.035, 1.947, 10.018], [2.881, 4.017, 8.337], [6.592, 7.829, 3.196], [0.8, 10.896, 10.563], [4.115, 2.729, 0.981], [6.783, 3.262, 0.517], [2.052, 7.268, 2.486], [11.064, 5.553, 4.865], [11.169, 2.293, 1.544], [0.205, 8.374, 10.948], [10.305, 0.329, 3.691], [5.814, 0.435, 1.86], [3.53, 10.361, 6.431], [11.335, 11.024, 6.331], [7.487, 6.129, 6.184], [9.098, 8.269, 10.475], [6.035, 8.233, 10.738], [5.716, 4.836, 9.438], [8.362, 1.901, 4.614], [8.401, 1.137, 2.089], [3.405, 5.091, 10.835], [10.912, 2.597, 4.447], [6.108, 5.709, 0.604], [9.902, 0.656, 10.802], [9.598, 8.784, 3.501], [8.196, 3.051, 9.702], [8.833, 10.619, 5.803], [5.053, 7.265, 6.165], [11.085, 2.412, 6.876], [10.934, 10.3, 1.438], [10.837, 8.136, 6.233], [1.986, 0.709, 1.185], [1.524, 9.992, 3.516], [5.73, 2.672, 3.58], [2.699, 8.195, 5.259], [11.064, 2.681, 9.522], [10.718, 6.223, 9.304], [5.046, 0.699, 10.616], [8.888, 5.68, 0.055], [8.808, 4.237, 3.019], [5.129, 1.335, 8.033], [1.964, 8.185, 8.009], [8.954, 1.126, 7.575], [3.239, 0.538, 4.182], [9.016, 4.002, 7.133], [6.236, 5.238, 3.372], [3.744, 5.063, 2.364], [10.462, 6.991, 1.716], [2.049, 3.531, 5.054], [3.31, 7.465, 0.171], [4.643, 9.339, 3.725], [4.33, 6.88, 8.623], [8.485, 8.592, 7.479], [0.582, 4.683, 7.367]], "Ta": [[10.042, 9.651, 6.952], [9.362, 10.384, 2.594], [9.499, 2.685, 8.364], [0.369, 3.982, 5.587], [10.529, 6.775, 11.196], [3.139, 9.987, 4.581]]}}, "run_times": ["melt and quench on the learned potential PET-MAD-S 1.6 (with VASP's single points, to correct its pressure), 6 runs (101 to 102 atoms): 8,276 to 13,265 s each on 4 vCPUs (AMD EPYC).", "r²SCAN+rVV10 relaxation in VASP, 6 runs (101 to 102 atoms): 315 to 1,825 s each on 16 vCPUs (AMD EPYC, Intel Xeon).", "r²SCAN response to a field in VASP, 4 runs (101 to 102 atoms): 1,364 to 3,046 s each on 16 vCPUs (AMD EPYC, Intel Xeon).", "r²SCAN+rVV10 force constants in VASP, 4 runs (101 to 102 atoms): 785 to 1,381 s each on 16 vCPUs (AMD EPYC, Intel Xeon).", "r²SCAN+rVV10 elastic constants in VASP, 6 runs (101 to 102 atoms): 1,279 to 4,128 s each on 16 vCPUs (AMD EPYC, Intel Xeon).", "HSE06 levels in VASP, 4 runs (101 to 102 atoms): 295 to 554 s each on 16 vCPUs (AMD EPYC, Intel Xeon).", "r²SCAN optical spectrum in VASP, 4 runs (101 to 102 atoms): 1,078 to 1,317 s each on 16 vCPUs (Intel Xeon).", "r²SCAN response to a field in VASP (again, by damped steps, as the Born charges had missed their sum rule) (101 atoms): 3,427 s on 16 vCPUs (AMD EPYC)."]}